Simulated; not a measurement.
{"material": "amorphous Sb₄₉Te₃₂S₁₉", "nominal_atomic_percent": {"S": 19.0, "Sb": 49.0, "Te": 32.0}, "how_its_cells_were_made": "A learned potential (a NEP) cooled 6 melts of about 100 atoms (starting temperature 1200 K) at 0.7 to 2.1 K/ps, under 0.3 GPa, and another, PET-MAD, annealed them. VASP, in r²SCAN+rVV10 without spin, then relaxed each glass's atoms and volume at 0 K. The melts were cooled under a load, which was chosen to bring six trial glasses near their measured densities. So fast a quench leaves more disorder than a real glass has, and the composition may really crystallise or unmix.", "cell": "Number 6 of 6. One cell's values scatter about the glass's.", "atoms_in_the_cell": {"S": 19, "Sb": 50, "Te": 33}, "structure": {"method": "A learned potential's quench, last relaxed in r²SCAN+rVV10 by our DFT code.", "cubic_cell_side_angstrom": 14.954, "positions_angstrom": {"S": [[14.11, 14.95, 11.19], [11.56, 12.49, 12.77], [8.17, 4.17, 5.73], [0.21, 3.05, 12.61], [11.17, 8.15, 9.74], [5.45, 12.02, 7.85], [3.27, 1.8, 13.98], [6.73, 7.39, 2.58], [13.44, 11.4, 1.04], [10.72, 2.35, 8.46], [14.93, 12.07, 12.79], [10.1, 11.49, 1.56], [1.58, 1.03, 4.9], [6.99, 5.55, 14.46], [11.82, 0.18, 0.53], [4.52, 2.45, 6.21], [2.02, 4.54, 3.89], [11.1, 5.45, 3.88], [9.96, 0.83, 12.29]], "Sb": [[7.18, 3.28, 13.44], [10.73, 4.13, 6.03], [7.97, 12.39, 6.03], [4.45, 3.65, 12.37], [7.77, 7.85, 6.02], [10.66, 1.5, 4.69], [13.51, 5.07, 3.75], [2.25, 11.55, 13.45], [10.16, 14.07, 14.1], [10.31, 9.21, 2.5], [2.23, 10.51, 8.72], [8.46, 2.48, 9.55], [4.81, 3.94, 8.16], [2.1, 3.19, 6.01], [11.46, 13.55, 10.54], [4.51, 10.6, 5.78], [6.83, 1.63, 0.82], [13.78, 13.49, 3.48], [13.5, 5.38, 10.01], [0.96, 0.57, 13.01], [3.65, 13.15, 4.73], [7.55, 4.83, 8.05], [2.59, 2.98, 2.04], [14.49, 7.56, 8.38], [7.74, 1.57, 4.74], [7.76, 5.28, 1.82], [4.14, 7.75, 9.52], [10.84, 13.47, 2.98], [7.75, 12.17, 12.34], [7.07, 10.19, 4.45], [10.94, 6.32, 13.72], [12.58, 9.75, 4.31], [14.19, 13.78, 0.62], [14.72, 4.34, 14.7], [10.57, 0.18, 7.24], [1.38, 4.74, 10.54], [7.78, 8.82, 14.72], [0.22, 9.44, 10.53], [5.08, 9.56, 13.92], [13.64, 10.16, 13.85], [4.39, 6.83, 3.26], [0.93, 12.83, 5.87], [8.84, 7.52, 10.35], [4.3, 14.11, 7.43], [11.68, 2.59, 12.46], [10.75, 10.13, 8.3], [0.99, 10.35, 2.3], [14.03, 1.28, 4.6], [4.73, 14.87, 14.58], [13.83, 1.82, 9.57]], "Te": [[1.64, 2.16, 9.33], [6.71, 11.33, 0.45], [2.45, 5.22, 0.33], [3.78, 9.66, 2.86], [13.91, 4.25, 6.45], [5.68, 3.55, 2.63], [5.5, 10.74, 11.39], [6.71, 14.95, 12.62], [14.87, 2.01, 1.47], [14.58, 7.71, 3.89], [3.05, 13.81, 11.86], [11.22, 3.78, 0.07], [2.17, 12.77, 1.12], [1.71, 13.3, 8.69], [13.08, 11.56, 9.13], [1.02, 8.83, 14.88], [8.79, 12.84, 9.75], [13.59, 6.63, 12.58], [5.13, 1.91, 10.18], [10.83, 12.19, 5.52], [2.06, 6.22, 8.06], [9.33, 9.47, 12.44], [13.59, 0.07, 7.25], [7.41, 13.79, 3.66], [12.21, 7.8, 0.91], [7.47, 9.22, 8.48], [5.04, 6.88, 6.0], [5.85, 5.94, 10.84], [7.46, 0.62, 7.39], [0.73, 10.03, 6.36], [10.04, 4.51, 11.18], [11.44, 8.21, 6.33], [2.48, 7.98, 11.77]]}}, "density": {"method": "The volume that VASP's r²SCAN+rVV10 gave after the learned potential's quench.", "known_error": "It was about 4% under the measured density in 32 chalcogenide glasses and films.", "g_per_cm3": 5.42}, "thermal_conductivity": {"method": "Calculated by the harmonic theory of Allen and Feldman, in r²SCAN+rVV10 without spin, by our plane-wave PAW DFT code. That relaxed the cell's atoms again at its volume, to 0.003 eV/Å, and found its force constants by perturbation theory, at 300 eV and Γ. They were interpolated to 4×4×4 wavevectors, with the long-ranged forces of the Born charges. A mode's diffusivity sums its couplings to the others by the heat flux, and we gave that sum's delta function a Gaussian's standard deviation of 0.31 meV, which is four spacings of the lower half of the modes. The modes have Bose–Einstein statistics, and the structure is frozen at every temperature. Anharmonicity, the long free paths of sound waves, any electrons' heat and a film's interfaces are left out.", "known_error": "It usually reads low, and it failed its check on changes. For about 35 chalcogenide glasses and films at room temperature, it gave a median of about 0.75 of the measured value, and 0.6 to 1.15 for eight in ten. Most bulk selenides read about 0.7, as did Ge₂Sb₂Te₅, the best-measured film, while one laboratory's films and two Te-rich glasses mostly read high. It followed the changes among bulk Ge–Ga–Se glasses, but among like tellurides it did worse than assuming none. Other temperatures are unchecked, and many such glasses soften or crystallise below 600 K.", "at_300_k_w_per_m_k": 0.148, "along_x_y_and_z_at_300_k_w_per_m_k": [0.153, 0.157, 0.135], "by_temperature_w_per_m_k": {"100 K": 0.136, "150 K": 0.143, "200 K": 0.146, "250 K": 0.147, "300 K": 0.148, "400 K": 0.149, "500 K": 0.149, "600 K": 0.15}}, "dielectric_response": {"method": "Perturbation theory in r²SCAN+rVV10 by our DFT code, on one shifted k-point, with the ions' part from the harmonic modes at Γ. One soft mode can dominate that part in a cell.", "known_error": "These weren't checked against measurements, and defect levels in a quenched cell's gap can inflate them. In 99 chalcogenide cells the electronic constant was a median 6% above that of a method in VASP, and the static one 9%. In this cell, the program warned that the k-points may be too few for this response.", "electronic_dielectric_constant": 15.9, "static_dielectric_constant": 34.8, "mean_born_charges_e": {"S": -2.75, "Sb": 2.42, "Te": -2.09}}, "notes_on_the_results": {"remarks": ["2 of the 6 melts showed Bragg peaks at first, and ended amorphous only when cooled again, faster."]}, "run_times": ["r²SCAN+rVV10 relaxation, perturbation theory with a field and Allen–Feldman sums in our DFT code (102 atoms): 2,959 s on 16 vCPUs (AMD EPYC)."]}